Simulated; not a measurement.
{"formula": "PdCd2In", "space_group": "P6_3/mmc", "property": "Bader charges", "method": {"name": "r²SCAN, with Bader's analysis of the density", "program": "our DFT code", "known_error": "In our tests on over 100 crystals, our DFT code's and VASP's mean charges of an element differed by 0.01 e in the median, and by about 0.3 e at most, in perchlorates, where our DFT code's match a calculation with all the electrons."}, "notes": ["A Bader charge is not an oxidation state: in a salt it's usually smaller, and in an alloy it also counts how the atoms share the space.", "Our own script averages the atoms' charges, and gives any maximum of the density on a bond between two like atoms of a non-metal or metalloid to those atoms.", "Electrons between the atoms, as in an electride, count as an atom's unless the density has a maximum there."], "structure": {"cell": {"a": 4.647, "c": 8.649}, "sites": [["Pd", "2c", "1/3", "2/3", 0.25], ["Cd", "4f", "1/3", "2/3", 0.5742], ["In", "2b", 0, 0, 0.25]], "relaxed_in": "r²SCAN", "starting_structure": "a calculated one from the Alexandria database"}, "values": {"mean_charges_e": {"Pd": -0.77, "Cd": 0.2, "In": 0.38}, "mean_basin_volumes_Å3": {"Pd": 20.2, "Cd": 19.9, "In": 20.9}}, "ground_state": {"method": "r²SCAN", "program": "our DFT code", "energy_above_hull_meV_per_atom": 25, "magnetic_order": "none"}, "run_times": {"this_property": ["Our DFT code, r²SCAN single point with Bader charges (8 atoms, 726 k-points): 43 s on 4 vCPUs (Intel Xeon)."]}}